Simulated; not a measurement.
{"formula": "Na4ZnBr6", "space_group": "Cc", "property": "relaxed structure and formation energy", "method": {"name": "r²SCAN+rVV10", "program": "dft"}, "notes": ["The hull is built from a list of measured and predicted phases of these elements, in the same method. Most of those were relaxed by a learned potential and then loosely by DFT, which in a few left the potential's cell as it was.", "A label such as Na1 counts that element's sites, in the structure's order.", "The formation energy is relative to bcc Na, hcp Zn and solid Br₂.", "Our list of phases has no other structure of this formula, so none was compared.", "The gap of a halide in r²SCAN+rVV10 is typically 25 to 35% too narrow, by our tests."], "caution": "Some of these results are doubtful; see the notes after them.", "values": {"formation_energy_eV_per_atom": -1.526, "energy_above_hull_meV_per_atom": 60, "cohesive_energy_eV_per_atom": 2.9, "band_gap_eV": 4.34, "gap_is_direct": true, "least_direct_gap_eV": 4.34, "density_g_per_cm3": 3.19, "volume_Å3_per_atom": 30.13, "magnetic_order": "none", "dimensions_of_bonding": 3, "is_polar": true, "nearest_neighbours_Å": {"Zn–Br": 2.37, "Na–Br": 2.78}, "neighbours": {"Na1": "5 Br (4 at 2.80 to 2.92 and 1 at 3.65 Å) [1 more Br at 4.05 Å]", "Na2, Na3 and Na4": "5 Br at 2.78 to 3.17 Å", "Zn": "4 Br at 2.37 to 2.45 Å [ZnBr₄ tetrahedron, angles 104 to 116°]", "Br1": "1 Zn at 2.45 Å and 4 Na (3 at 2.88 to 3.16 and 1 at 3.65 Å)", "Br2 and Br3": "1 Zn at 2.40 to 2.41 Å and 3 Na at 2.86 to 3.17 Å", "Br4": "4 Na (2 at 2.78, 1 at 2.79 and 1 at 2.80 Å)", "Br5": "1 Zn at 2.37 Å and 2 Na at 2.89 and 2.98 Å", "Br6": "4 Na at 2.80 to 2.85 Å"}, "shortest_distances_of_other_pairs_Å": {"Na–Zn": 3.59}, "lowest_mixture_of_other_formulas": [{"formula": "Na2ZnBr4", "space_group": "Pnma", "share_of_atoms": 0.636, "formation_energy_eV_per_atom": -1.464, "structure_is_from": "the Materials Project"}, {"formula": "NaBr", "space_group": "Fm-3m", "share_of_atoms": 0.364, "formation_energy_eV_per_atom": -1.8, "structure_is_from": "the Materials Project"}], "energy_above_that_mixture_meV_per_atom": 60}, "structure": {"cell": {"a": 13.437, "b": 7.6, "c": 13.856, "beta": 110.44}, "sites": [["Na", "4a", 0, 0.1112, 0], ["Na", "4a", 0.1281, 0.3145, 0.3363], ["Na", "4a", 0.2874, 0.3232, 0.6878], ["Na", "4a", 0.35, 0.1254, 0.0052], ["Zn", "4a", 0.0518, 0.2285, 0.7439], ["Br", "4a", 0.0807, 0.4845, 0.6497], ["Br", "4a", 0.149, 0.0069, 0.2018], ["Br", "4a", 0.1394, 0.3033, 0.9227], ["Br", "4a", 0.3114, 0.2346, 0.5014], ["Br", "4a", 0.3655, 0.309, 0.1927], ["Br", "4a", 0.4495, 0.2942, 0.8833]], "relaxed_in": "r²SCAN+rVV10", "before_relaxation": {"source": "a calculated one from the Alexandria database", "space_group": "Cc", "cell": {"a": 13.9, "b": 7.929, "c": 14.233, "beta": 111.73}, "sites": [["Na", "4a", 0, 0.1022, 0], ["Na", "4a", 0.1309, 0.325, 0.3546], ["Na", "4a", 0.3097, 0.364, 0.6941], ["Na", "4a", 0.3604, 0.1139, 0.0166], ["Zn", "4a", 0.0659, 0.2236, 0.7593], ["Br", "4a", 0.1013, 0.4695, 0.6716], ["Br", "4a", 0.1345, 0.0293, 0.2126], ["Br", "4a", 0.1492, 0.2866, 0.9393], ["Br", "4a", 0.3214, 0.238, 0.5127], ["Br", "4a", 0.3789, 0.2825, 0.209], ["Br", "4a", 0.4514, 0.2866, 0.8929]]}}, "notes_on_the_results": {"notes": ["DFT reaches this structure both by itself and after a learned potential has taken the relaxation's first steps. No distortion of lower symmetry was looked for, except any that an order of spins or orbitals brings, so the crystal may be unstable against one.", "The crystal's relaxation moved far from the starting structure.", "Through its 5 Br, each Na shares edges with 0 to 2 Na and 0 to 1 Zn, and corners with 9 to 12 Na (Na–Br–Na 97 to 145°) and 1 to 3 Zn. Through its 4 Br, Zn shares edges with 3 Na, and corners with 6 Na.", "No moments survive from a start with parallel spins.", "The band gap is direct, at Γ."], "on_the_method": {"known_error": "On compounds with a large volume per atom in our tests, it missed measured formation enthalpies by 0.06 eV per atom and volumes by 1.7% on average. Its competing phases and elements may have used any of our builds. Put on one zero, their energies agreed within 0.13 meV per atom in nine of ten, but about one magnetic run in fifty ended in another state."}}, "run_times": {"relaxation_and_ground_state": ["The learned potential PET-MAD, first guess at the structure, which DFT may not use (22 atoms): 11 s on 4 vCPUs (AMD EPYC).", "r²SCAN+rVV10 single point, 3 runs (22 atoms): from 12 s (64 k-points) to 14 s (15 k-points, spin-polarised) on 16 vCPUs (Intel Xeon), summing to 39 s.", "r²SCAN+rVV10 relaxation, 2 runs (22 atoms, 15 k-points): 11 s (6 steps) and 20 s (5 steps) on 16 vCPUs (Intel Xeon).", "r²SCAN+rVV10 single point with band energies, 2 runs (22 atoms, 15 k-points): 6 s (bands at 5 k-points) and 22 s (bands at 52 k-points) on 16 vCPUs (Intel Xeon).", "Together these used 27 vCPU-minutes."]}}